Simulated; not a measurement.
{"formula": "Ca2MgFeO6", "space_group": "C2/m", "property": "magnetic ground state among collinear orders", "method": {"name": "r²SCAN+U (U = 2.5 eV on Fe)", "program": "dft", "known_error": "On oxides and halides with a U in our tests, it told rightly whether a magnet has a net moment or is an antiferromagnet in 158 of 184, missed measured ordered moments by 0.3 μB on average, and gave an order to 10 of 11 that really have none. Its competing phases and elements may have used any of our builds. Put on one zero, their energies agreed within 0.13 meV per atom in nine of ten, but about one magnetic run in fifty ended in another state."}, "notes": ["The moments are spins alone, and a site's is that within a sphere whose radius is about 0.4 of its atom's shortest bond.", "A label such as O2 counts that element's sites, in the structure's order."], "caution": "Some of these results are doubtful; see the notes after them.", "structure": {"cell": {"a": 9.26, "b": 5.334, "c": 5.394, "beta": 125.38}, "sites": [["Ca", "4i", 0.2489, 0, 0.7428], ["Mg", "2a", 0, 0, 0], ["Fe", "2d", 0, 0.5, 0.5], ["O", "4i", 0.2629, 0, 0.1918], ["O", "8j", 0.0377, 0.26, 0.3015]], "relaxed_in": "r²SCAN+U (U = 2.5 eV on Fe)", "starting_structure": "a calculated one from the Alexandria database"}, "values": {"magnetic_order": "ferromagnetic", "kind_of_order_is_decided_in_this_method": true, "net_moment_μB_per_formula_unit": 4.0, "magnetisation_T": 0.43, "site_moments_μB": {"Fe": 2.52, "O2": 0.19, "O1": 0.17}, "spin_polarisation_at_fermi_level_percent": -100, "whole_band_gap_of_the_insulating_spin_eV": 1.77, "list_of_orders_from_another_structure_or_filling": [{"order": "parallel spins", "energy_meV_per_magnetic_atom": 0}, {"order": "spins opposed in 1/4 of the Fe–Fe pairs at 5.33 Å and 1/4 at 5.36 Å", "energy_meV_per_magnetic_atom": 23}, {"order": "spins opposed in half of the Fe–Fe pairs at 5.33 Å and half at 5.36 Å", "energy_meV_per_magnetic_atom": 41}, {"order": "spins opposed in all of the Fe–Fe pairs at 5.33 Å and half at 5.36 Å", "energy_meV_per_magnetic_atom": 53}]}, "ground_state": {"method": "r²SCAN+U", "program": "dft", "energy_above_hull_meV_per_atom": 109}, "notes_on_the_results": {"notes": ["By their coarse meshes of k-points, the list's energies can be several meV off.", "The runs in the list of orders had another structure, spin state or filling of the orbitals than the ground state, so their energies don't measure the coupling of its spins.", "The polarisation is averaged over about 0.1 eV, and is negative since it favours the minority spin.", "The crystal's relaxation began in space group I4/m with 10 atoms in the primitive cell, and didn't keep that symmetry.", "This is the lowest state found from 12 collinear starts. The list's distances and energies, per Fe, are from rougher runs with fewer k-points, on the structure to which parallel spins first relaxed. With the two compared states relaxed and with the full k-points, the best other state of short period (spins opposed in half of the pairs at 5.33 Å and half at 5.36 Å) lies 38 meV per Fe higher. An order that turns over less often, as with two layers up and two down, or unevenly, as with one spin in four, lies closer to parallel spins, at +18.9 meV per Fe with the full k-points, but isn't counted as the best other state. The list leaves out further states, from +80 up.", "Parallel spins gain 27 meV per Fe on leaving the crystal's symmetry, under which the electrons share a degenerate level's orbitals equally. That comes from filling some of those orbitals rather than others, together with the distortion, and mostly from the filling if the atoms hardly move.", "The electrons with a U may settle in several states, and this is the lowest that a search found in this cell.", "The ground state's Fermi level lies about 0.4 eV below a gap of about 1.0 eV, with 1 hole between them for every 10 atoms. It is a half-metal, with its gap in the majority spin.", "The crystal comes out as a metal with its U, which suits insulators: a U favours moments, and an order of charges or orbitals that would open a gap can be missed."]}}